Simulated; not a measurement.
{"formula": "NiCuSi", "space_group": "P6_3/mmc", "property": "Bader charges", "method": {"name": "r²SCAN, with Bader's analysis of the density", "program": "our DFT code", "known_error": "In our tests on over 100 crystals, our DFT code's and VASP's mean charges of an element differed by 0.01 e in the median, and by about 0.3 e at most, in perchlorates, where our DFT code's match a calculation with all the electrons."}, "notes": ["A Bader charge is not an oxidation state: in a salt it's usually smaller, and in an alloy it also counts how the atoms share the space.", "Our own script averages the atoms' charges, and gives any maximum of the density on a bond between two like atoms of a non-metal or metalloid to those atoms.", "Electrons between the atoms, as in an electride, count as an atom's unless the density has a maximum there."], "values": {"mean_charges_e": {"Ni": -0.49, "Cu": 0.12, "Si": 0.37}, "mean_basin_volumes_Å3": {"Ni": 11.6, "Cu": 10.3, "Si": 11.6}}, "structure": {"cell": {"a": 3.965, "c": 4.931}, "sites": [["Ni", "2c", "1/3", "2/3", 0.25], ["Cu", "2a", 0, 0, 0], ["Si", "2d", "1/3", "2/3", 0.75]], "relaxed_in": "r²SCAN", "starting_structure": "a calculated one from the Alexandria database"}, "ground_state": {"method": "r²SCAN", "program": "our DFT code", "energy_above_hull_meV_per_atom": 51, "magnetic_order": "none"}, "run_times": {"this_property": ["Our DFT code, r²SCAN single point with Bader charges (6 atoms, 1,470 k-points): 19 s on 4 vCPUs (AMD EPYC)."]}}